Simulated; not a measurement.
{"formula": "CuP4O11", "space_group": "P-1", "property": "vacancy", "of": {"defect": "O vacancy", "site": ["O", "2i", 0.0407, 0.7231, 0.9487], "charge": 0}, "method": {"name": "r²SCAN supercell, relaxed in a fixed cell", "program": "dft", "known_error": "In 25 pure metals the vacancy's energy was 0.3 eV from the measured one on average and up to 1.1 eV off, and O's in twelve oxides 0.8 eV and up to 1.9; no alloy or metallic compound was checked, and of magnetic compounds only two oxides, whose O vacancies were 0.3 and 0.9 eV too high."}, "notes": ["It is in a ferromagnetic supercell of 128 atoms that repeats every 11.3 Å.", "In the compound the chemical potential of O is at most its element's, and wherever it is lower, the vacancy costs less by as much.", "Only the neutral defect was calculated, though in a crystal with a gap a charged one may cost less.", "An element's sites are numbered in the order in which the structure lists them.", "The remaining notes are on the crystal's structure and ground state.", "r²SCAN can choose the wrong magnetic order, or give one to a crystal that really has none."], "caution": "The crystal's structure or ground state is in some doubt; see the notes after the results.", "values": {"formation_energy_with_its_atom_put_in_its_element_eV": 3.37, "the_same_with_no_atom_moved_eV": 3.82, "element_as": "O₂ molecules", "change_of_net_moment_muB": 0.0}, "structure": {"cell": {"a": 9.212, "b": 9.274, "c": 10.53, "alpha": 69.52, "beta": 70.53, "gamma": 89.46}, "sites": [["Cu", "2i", 0.227, 0.2733, 0.4994], ["Cu", "2i", 0.2551, 0.7734, 0.9842], ["P", "2i", 0.0924, 0.2385, 0.0953], ["P", "2i", 0.0937, 0.4528, 0.2514], ["P", "2i", 0.0944, 0.9019, 0.2367], ["P", "2i", 0.2381, 0.5845, 0.6125], ["P", "2i", 0.2554, 0.9195, 0.4371], ["P", "2i", 0.4103, 0.0937, 0.7143], ["P", "2i", 0.4189, 0.2364, 0.9296], ["P", "2i", 0.4503, 0.5808, 0.777], ["O", "2i", 0.0407, 0.7231, 0.9487], ["O", "2i", 0.0559, 0.198, 0.6879], ["O", "2i", 0.0731, 0.0797, 0.2224], ["O", "2i", 0.0788, 0.3522, 0.401], ["O", "2i", 0.0818, 0.5258, 0.7477], ["O", "2i", 0.1538, 0.3566, 0.1462], ["O", "2i", 0.1746, 0.0373, 0.4837], ["O", "2i", 0.1909, 0.6046, 0.1761], ["O", "2i", 0.1934, 0.9114, 0.0897], ["O", "2i", 0.1972, 0.8589, 0.3393], ["O", "2i", 0.2377, 0.24, 0.9611], ["O", "2i", 0.2549, 0.5307, 0.4948], ["O", "2i", 0.2485, 0.7674, 0.5705], ["O", "2i", 0.2924, 0.9581, 0.808], ["O", "2i", 0.3355, 0.6305, 0.8848], ["O", "2i", 0.3658, 0.536, 0.681], ["O", "2i", 0.3793, 0.2203, 0.5969], ["O", "2i", 0.3992, 0.323, 0.3154], ["O", "2i", 0.433, 0.9722, 0.3543], ["O", "2i", 0.4642, 0.1543, 0.0534], ["O", "2i", 0.4708, 0.1743, 0.8036], ["O", "2i", 0.4884, 0.4109, 0.8576]], "relaxed_in": "r²SCAN", "starting_structure": "a measured one from the Crystallography Open Database"}, "ground_state": {"method": "r²SCAN", "program": "dft", "energy_above_hull_meV_per_atom": 0, "magnetic_order": "ferromagnetic", "kind_of_order_is_decided_in_this_method": false}, "notes_on_the_results": {"notes": ["Of the sites that DFT relaxed, the cheapest is O1.", "Relaxing moves the nearest atom, P, by 0.23 Å inwards.", "The crystal's gap in r²SCAN is 1.48 eV, and the vacancy leaves no level deep in it, and no free electrons or holes. Its empty levels lie down to about 0.2 eV under the conduction band, and its filled levels lie in the valence band or near it, so any electrons that it frees lie that low, which doesn't rule out a deep donor.", "A learned potential (PET-OMat) gave DFT its first guesses, and found no other low minimum by pushing the atoms around this vacancy. Also relaxed: O12, 0.04 eV higher (its largest move is P's 0.14 Å); O7, 0.04 eV higher (its largest move is P's 0.15 Å); O20, 0.08 eV higher (its largest move is P's 0.16 Å); O14, 0.40 eV higher; O9, 0.42 eV higher; O13, 0.45 eV higher; O11 from its first guess, 0.47 eV higher; O16, 0.48 eV higher; O22 from a pushed guess, 0.48 eV higher; O18, 0.52 eV higher; O17, 0.52 eV higher; O2, 0.53 eV higher; and 11 more. A further site was relaxed only with that potential, which puts O10 higher, though it can misrank them.", "The remaining notes are on the crystal's structure and ground state.", "The magnetic order is undecided, since the lowest states are too close to rank with confidence.", "Without a U, the gap in r²SCAN of a compound with moments on an open d shell can be several times too narrow."]}, "run_times": {"this_property": ["The learned potential PET-OMat, relaxations of a supercell with a vacancy (127 atoms, 22 defect positions): 24 min on 16 vCPUs (AMD EPYC).", "r²SCAN relaxation in a fixed cell, 41 runs (4 k-points, spin-polarised): from 38 s (127 atoms, 5 steps) to 6.5 min (127 atoms, 12 steps) on 16 vCPUs, summing to 75 min.", "r²SCAN single point, 27 runs (spin-polarised): from 11 s (64 atoms, 8 k-points) to 3.6 min (127 atoms, 12 k-points) on 16 vCPUs, summing to 29 min.", "Together these used 34 vCPU-hours.", "Its runs, timed or not, include those on the perfect crystal, but not any shared ones behind its element's energy."]}}